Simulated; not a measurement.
{"formula": "ScP3O9", "space_group": "Cc", "property": "band gap", "method": {"name": "HSE06, without phonons or spin–orbit coupling, but for the values that name the coupling", "program": "dft"}, "values": {"band_gap_eV": 7.39, "gap_type": "direct", "valence_top_at": "Γ", "conduction_bottom_at": "Γ", "least_direct_gap_eV": 7.39, "band_gap_with_spin_orbit_eV": 7.39}, "structure": {"cell": {"a": 13.586, "b": 19.591, "c": 9.725, "beta": 127.08}, "sites": [["Sc", "4a", 0, 0.0776, 0], ["Sc", "4a", 0.0018, 0.4105, 0.0005], ["Sc", "4a", 0.4828, 0.2566, 0.9633], ["P", "4a", 0.1369, 0.1952, 0.3073], ["P", "4a", 0.1372, 0.1364, 0.8193], ["P", "4a", 0.1474, 0.4715, 0.8343], ["P", "4a", 0.2252, 0.3585, 0.7035], ["P", "4a", 0.2547, 0.3102, 0.2576], ["P", "4a", 0.2642, 0.0246, 0.776], ["P", "4a", 0.3432, 0.1371, 0.6508], ["P", "4a", 0.349, 0.1998, 0.1482], ["P", "4a", 0.3552, 0.469, 0.6674], ["O", "4a", 0.0312, 0.2185, 0.3036], ["O", "4a", 0.0449, 0.1048, 0.8358], ["O", "4a", 0.0551, 0.4612, 0.8678], ["O", "4a", 0.0905, 0.1692, 0.6523], ["O", "4a", 0.1068, 0.161, 0.1493], ["O", "4a", 0.1253, 0.4724, 0.2157], ["O", "4a", 0.1305, 0.3108, 0.57], ["O", "4a", 0.1342, 0.3329, 0.0977], ["O", "4a", 0.1459, 0.0072, 0.133], ["O", "4a", 0.1607, 0.4009, 0.7679], ["O", "4a", 0.2161, 0.1443, 0.4644], ["O", "4a", 0.2159, 0.1906, 0.9692], ["O", "4a", 0.2326, 0.2558, 0.3594], ["O", "4a", 0.2414, 0.0819, 0.8702], ["O", "4a", 0.2517, 0.4121, 0.6056], ["O", "4a", 0.281, 0.4775, 0.0143], ["O", "4a", 0.3237, 0.0637, 0.6995], ["O", "4a", 0.3301, 0.2707, 0.2066], ["O", "4a", 0.3407, 0.3626, 0.3836], ["O", "4a", 0.3435, 0.3301, 0.8555], ["O", "4a", 0.3534, 0.1892, 0.7702], ["O", "4a", 0.3619, 0.02, 0.4164], ["O", "4a", 0.3753, 0.1457, 0.2737], ["O", "4a", 0.3881, 0.4996, 0.3296], ["O", "4a", 0.4423, 0.2114, 0.1171], ["O", "4a", 0.4462, 0.1334, 0.6371], ["O", "4a", 0.4595, 0.4425, 0.6715]], "relaxed_in": "r²SCAN", "starting_structure": "a calculated one from the Materials Project"}, "ground_state": {"method": "r²SCAN", "program": "dft", "energy_above_hull_meV_per_atom": 0, "band_gap_eV": 5.86, "magnetic_order": "none"}, "notes_on_the_results": {"notes": ["Spin–orbit coupling doesn't change the gap in r²SCAN on this structure, and so is taken not to change HSE06's."], "on_the_method": {"known_error": "In our tests on 19 crystals other than halides to which it gave over 6 eV, HSE06 missed the measured gap, mostly an edge of absorption, by 0.65 eV on average, and was usually too narrow."}}, "run_times": {"this_property": ["HSE06 single point with band energies (78 atoms, 6 k-points, bands at 5 k-points): 3.7 min on 32 vCPUs (Intel Xeon).", "r²SCAN+SOC single point with band energies (78 atoms, 12 k-points, with a search for the band edges over many further k-points): 7.4 min on 16 vCPUs (AMD EPYC).", "Together these used 4.0 vCPU-hours.", "Of these, the runs added for a study of the band edges with spin–orbit coupling (methods run: r²SCAN+SOC) used 2.0 vCPU-hours.", "A calculation may also rest on runs that weren't added for it."]}}